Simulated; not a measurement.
{"formula": "Ba2HgWO6", "space_group": "C2/m", "property": "relaxed structure and formation energy", "method": {"name": "r²SCAN", "program": "dft", "known_error": "On oxides and halides in our tests, it missed measured formation enthalpies by 0.07 eV per atom and volumes by 1% on average. Its competing phases and elements may have used any of our builds. Put on one zero, their energies agreed within 0.13 meV per atom in nine of ten, but about one magnetic run in fifty ended in another state."}, "notes": ["A learned potential took the relaxation's first steps, and DFT finished it. No distortion of lower symmetry was looked for, except any that an order of spins or orbitals brings, so the crystal may be unstable against one.", "The values with spin–orbit coupling rest on a further run, with no atom moved. All the others leave it out.", "The hull is built from a list of measured and predicted phases of these elements, in the same method. Most of those were relaxed by a learned potential and then loosely by DFT, which in a few left the potential's cell as it was.", "In our tests the cohesive energies of 22 transition metals missed by 0.4 eV per atom on average, and a compound carries its elements' errors in proportion.", "A label such as O1 counts that element's sites, in the structure's order.", "Our list of phases has no other structure of this formula, so none was compared.", "The gap in r²SCAN is typically 20 to 30% too narrow, by our tests.", "With spin–orbit coupling a gap in r²SCAN is usually too narrow, so it needn't be nearer the real one than the gap without."], "values": {"formation_energy_eV_per_atom": -2.402, "energy_above_hull_meV_per_atom": 39, "cohesive_energy_eV_per_atom": 5.36, "band_gap_eV": 2.36, "gap_is_direct": false, "least_direct_gap_eV": 2.83, "density_g_per_cm3": 8.31, "volume_Å3_per_atom": 15.09, "magnetic_order": "none", "formation_energy_with_spin_orbit_eV_per_atom": -2.393, "band_gap_with_spin_orbit_eV": 2.25, "least_direct_gap_with_spin_orbit_eV": 2.76, "dimensions_of_bonding": 3, "is_polar": false, "nearest_neighbours_Å": {"W–O": 1.92, "Hg–O": 2.34, "Ba–O": 2.68}, "neighbours": {"Ba": "11 O at 2.68 to 3.23 Å [1 more O at 3.37 Å]", "Hg": "6 O (2 at 2.34 and 4 at 2.35 Å) [HgO₆ octahedron, angles 87 to 93°]", "W": "6 O at 1.92 Å [WO₆ octahedron]", "O1": "1 W at 1.92 Å, 1 Hg at 2.34 Å (W–O–Hg 160°) and 3 Ba (1 at 2.68 and 2 at 3.00 Å)", "O2": "1 W at 1.92 Å, 1 Hg at 2.35 Å (W–O–Hg 165°) and 4 Ba (2 at 2.78 to 2.81 and 2 at 3.17 to 3.23 Å)"}, "shortest_distances_of_other_pairs_Å": {"Ba–W": 3.64, "Ba–Hg": 3.64}, "lowest_mixture_of_other_formulas": [{"formula": "Ba2WO5", "space_group": "Pnma", "share_of_atoms": 0.8, "formation_energy_eV_per_atom": -2.951, "structure_is_from": "the Materials Project"}, {"formula": "HgO", "space_group": "Pnma", "share_of_atoms": 0.2, "formation_energy_eV_per_atom": -0.403, "structure_is_from": "the Materials Project"}], "energy_above_that_mixture_meV_per_atom": 39}, "structure": {"cell": {"a": 10.303, "b": 5.945, "c": 6.042, "beta": 125.4}, "sites": [["Ba", "4i", 0.2498, 0, 0.7466], ["Hg", "2a", 0, 0, 0], ["W", "2d", 0, 0.5, 0.5], ["O", "4i", 0.2757, 0, 0.2152], ["O", "8j", 0.0329, 0.2722, 0.3113]], "relaxed_in": "r²SCAN", "before_relaxation": {"source": "a calculated one from the Alexandria database", "space_group": "C2/m", "cell": {"a": 10.483, "b": 6.021, "c": 6.127, "beta": 125.09}, "sites": [["Ba", "4i", 0.2493, 0, 0.7445], ["Hg", "2a", 0, 0, 0], ["W", "2d", 0, 0.5, 0.5], ["O", "4i", 0.2774, 0, 0.2112], ["O", "8j", 0.0367, 0.271, 0.3146]]}}, "notes_on_the_results": {"notes": ["Through its 11 O, Ba shares faces with 4 Ba, 3 Hg and 3 W, edges with 2 Ba, 1 Hg and 1 W, and corners with 10 Ba. Through its 6 O, Hg shares faces with 6 Ba, edges with 2 Ba, and corners with 6 W. Through its 6 O, W shares faces with 6 Ba, edges with 2 Ba, and corners with 6 Hg.", "The formation energy is relative to bcc Ba, solid Hg, bcc W and O₂ molecules.", "No moments survive from a start with parallel spins.", "The band gap is indirect, from the zone-boundary point k = (0, 0, 0.5) to the zone-boundary point k = (1, 0, 0). The least direct gap lies at the zone-boundary point k = (1, 0, 0). Here k is in the reciprocal axes of the conventional cell."]}, "run_times": {"relaxation_and_ground_state": ["The learned potential PET-MAD, first guess at the structure, which DFT may not use (10 atoms): 12 s on 4 vCPUs (Intel Xeon).", "r²SCAN single point, 3 runs (10 atoms): from 7 s (48 k-points) to 24 s (280 k-points) on 4 vCPUs (Intel Xeon), summing to 46 s.", "r²SCAN relaxation (10 atoms, 4×4×4 k-mesh, 5 steps): 14 s on 4 vCPUs (Intel Xeon).", "r²SCAN single point with band energies, 3 runs (10 atoms, 4×4×4 k-mesh): from 8 s (bands at 22 k-points) to 20 s (bands at 135 k-points) on 4 vCPUs (Intel Xeon), summing to 40 s.", "r²SCAN+SOC single point with band energies, 2 runs (10 atoms, 48 k-points): 8 s (with a search for the band edges over many further k-points) and 9 s (bands at 10 k-points) on 16 vCPUs.", "Together these used 12 vCPU-minutes."]}}